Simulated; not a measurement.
{"formula": "AgPdIrO6", "space_group": "P-31c", "property": "band gap", "method": {"name": "HSE06, without phonons or spin–orbit coupling", "program": "dft", "known_error": "In our tests HSE06 and r²SCAN disagreed on which magnets are half-metals, as on Co₂MnSi and Co₂FeSi, and we have no test of one spin's gap against measurement."}, "notes": ["HSE06 exaggerates a metal's splitting of the spins, and can make a half-metal of one that really has no such gap, or no moments.", "The calculation keeps the crystal's symmetry, so it could miss a gap that needs orbitals or charges to order, or atoms to pair.", "Spin–orbit coupling, which is left out, can open a gap in a partly filled 4d or 5d shell.", "An atomic sphere holds only a third to three quarters of a 4d or 5d ion's spin.", "The remaining notes are on the crystal's structure and ground state.", "Without a U, r²SCAN can turn an insulating oxide or halide with moments into a metal.", "The magnetic orders were compared without spin–orbit coupling, which is strong on Ir, and can change which is lowest.", "r²SCAN can give a metal moments that are too large, or that the real one lacks, and can choose the wrong order."], "caution": "The crystal's structure or ground state is in some doubt; see the notes after the results.", "structure": {"cell": {"a": 5.172, "c": 9.217}, "sites": [["Ag", "2b", 0, 0, 0], ["Pd", "2c", "1/3", "2/3", 0.25], ["Ir", "2d", "2/3", "1/3", 0.25], ["O", "12i", 0.01, 0.3733, 0.6348]], "relaxed_in": "r²SCAN", "starting_structure": "a calculated one from the Alexandria database"}, "values": {"band_gap_eV": 0.0, "gap_of_one_spin_eV": 0.89, "sizes_of_the_largest_moments_within_atomic_spheres_μB": {"Ir": 0.99, "Ag": 0.26, "O": 0.12}}, "ground_state": {"method": "r²SCAN", "program": "dft", "energy_above_hull_meV_per_atom": 72, "band_gap_eV": 0.0, "band_gap_with_spin_orbit_eV": 0.0, "magnetic_order": "ferromagnetic", "kind_of_order_is_decided_in_this_method": false}, "notes_on_the_results": {"notes": ["The valence and conduction bands overlap, by at least 0.09 eV.", "It is a half-metal in HSE06: the minority spin has a gap of 0.89 eV, with the Fermi level about 0.5 eV above the gap's lower edge.", "In r²SCAN it isn't a half-metal.", "The remaining notes are on the crystal's structure and ground state.", "The magnetic order is undecided, since the lowest states are too close to rank with confidence."]}, "run_times": {"this_property": ["HSE06 single point with band energies, 2 runs (18 atoms, 75 k-points, bands at 12 k-points, spin-polarised): 95 to 97 s each on 16 vCPUs (AMD EPYC).", "PBEsol+U single point, 6 runs (18 atoms, 18 k-points, spin-polarised): 7 to 14 s each on 4 vCPUs (AMD EPYC), summing to 62 s.", "PBEsol+U search for the lowest filling of the orbitals (18 atoms, 18 k-points, spin-polarised, light settings): 82 s on 4 vCPUs (Intel Xeon).", "Together these used 61 vCPU-minutes."]}}